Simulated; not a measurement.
{"formula": "Pd2TiTe3", "space_group": "P2_1/m", "property": "Bader charges", "method": {"name": "r²SCAN+rVV10, with Bader's analysis of the density", "program": "our DFT code", "known_error": "In our tests on over 100 crystals, our DFT code's and VASP's mean charges of an element differed by 0.01 e in the median, and by about 0.3 e at most, in perchlorates, where our DFT code's match a calculation with all the electrons."}, "notes": ["Sites are numbered by element in the order of the structure's list, and are given only where an element's atoms differ by 0.05 e or more.", "A Bader charge is not an oxidation state: in a salt it's usually smaller, and in an alloy it also counts how the atoms share the space.", "Our own script averages the atoms' charges, and gives any maximum of the density on a bond between two like atoms of a non-metal or metalloid to those atoms.", "Electrons between the atoms, as in an electride, count as an atom's unless the density has a maximum there.", "The values leave out spin–orbit coupling."], "structure": {"cell": {"a": 7.431, "b": 3.873, "c": 11.336, "beta": 116.13}, "sites": [["Pd", "2e", 0.0197, 0.25, 0.4145], ["Pd", "2e", 0.1342, 0.25, 0.0691], ["Ti", "2e", 0.9908, 0.25, 0.794], ["Te", "2e", 0.2439, 0.25, 0.6801], ["Te", "2e", 0.3038, 0.25, 0.3307], ["Te", "2e", 0.7262, 0.25, 0.0273]], "relaxed_in": "r²SCAN+rVV10", "starting_structure": "a calculated one from the Alexandria database"}, "values": {"mean_charges_e": {"Pd": -0.35, "Ti": 1.48, "Te": -0.26}, "charges_of_unlike_sites_e": {"Pd1": -0.28, "Pd2": -0.43, "Te1": -0.09, "Te2": -0.43, "Te3": -0.25}, "mean_basin_volumes_Å3": {"Pd": 19.2, "Ti": 10.8, "Te": 32.4}}, "ground_state": {"method": "r²SCAN+rVV10", "program": "our DFT code", "energy_above_hull_meV_per_atom": 55, "magnetic_order": "none"}, "run_times": {"this_property": ["Our DFT code, r²SCAN+rVV10 single point with Bader charges (12 atoms, 320 k-points): 16 s on 16 vCPUs (AMD EPYC)."]}}